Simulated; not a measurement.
{"formula": "AgV3O8", "space_group": "P-3m1", "property": "band gap", "method": {"name": "HSE06, without phonons or spin–orbit coupling, but for the values that name the coupling", "program": "dft", "known_error": "In our tests on nine compounds of Cu with an early transition metal, HSE06 was usually too wide, by 0.3 eV on average, and in two such oxides of Ag it was within 0.25."}, "caution": "The crystal's structure or ground state is in some doubt; see the notes after the results.", "structure": {"cell": {"a": 5.457, "c": 6.312}, "sites": [["Ag", "1a", 0, 0, 0], ["V", "1b", 0, 0, 0.5], ["V", "2d", "1/3", "2/3", 0.2367], ["O", "2d", "1/3", "2/3", 0.9819], ["O", "6i", 0.1581, 0.8419, 0.326]], "relaxed_in": "r²SCAN", "starting_structure": "a calculated one from the Alexandria database"}, "values": {"band_gap_eV": 1.93, "gap_type": "indirect", "valence_top_at": "M", "conduction_bottom_at": "Γ", "least_direct_gap_eV": 2.0, "least_direct_gap_at": "Γ", "band_gap_with_spin_orbit_eV": 1.89}, "ground_state": {"method": "r²SCAN", "program": "dft", "energy_above_hull_meV_per_atom": 102, "band_gap_eV": 1.0, "magnetic_order": "none"}, "notes_on_the_results": {"notes": ["The gap with spin–orbit coupling is HSE06's, less the 0.04 eV that the coupling takes from the gap in r²SCAN on this structure.", "The remaining notes are on the crystal's structure and ground state.", "The crystal lies 102 meV per atom above another structure of this formula, one from Alexandria in space group P2_1/m."]}, "run_times": {"this_property": ["HSE06 single point with band energies (12 atoms, 5×5×5 k-mesh, bands at 5 k-points): 32 s on 16 vCPUs (AMD EPYC).", "r²SCAN+SOC single point with band energies (12 atoms, 72 k-points, with a search for the band edges over many further k-points): 8 s on 16 vCPUs (AMD EPYC).", "Together these used 11 vCPU-minutes.", "Of these, the runs added for a study of the band edges with spin–orbit coupling (methods run: r²SCAN+SOC) used 2.1 vCPU-minutes.", "A calculation may also rest on runs that weren't added for it."]}}